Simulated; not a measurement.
{"molecule": "WH2Cl2", "what": "How dichlorodihydridotungsten ionises, takes up an electron and breaks into ions, in the gas", "formula": "H2Cl2W", "about": "Each species is calculated as one molecule in vacuum, in its lowest form found. Molecules are chosen to fill series, and some have never been made.", "series": ["The ions of MH2Cl2, in the gas", "The ions of WCl2X2, in the gas", "The ions of WH2X2, in the gas", "The ions of WHₙCl2, in the gas", "The ions of WH₄₋ₙClₙ, in the gas", "The ions of WH2Clₙ, in the gas", "Ions by the loss of H from MH2Cl2, in the gas", "Ions by the loss of X from WCl2X2, in the gas", "Ions by the loss of H from WH2X2, in the gas", "Ions by the loss of H from WH₄₋ₙClₙ, in the gas", "Ions by the loss of H from WH2Clₙ, in the gas", "Ions by the loss of Cl from MH2Cl2, in the gas", "Ions by the loss of Cl from WCl2X2, in the gas", "Ions by the loss of X from WH2X2, in the gas", "Ions by the loss of Cl from WHₙCl2, in the gas", "Ions by the loss of Cl from WH₄₋ₙClₙ, in the gas", "Ions by the loss of Cl from WH2Clₙ, in the gas"], "method": {"program": "PySCF 2.15.1, with density fitting. Our own code converges most of its orbitals, by direct minimisation, moves the atoms, and does some of its sums in a faster order.", "structures": "Relaxed in ωB97X-D3(BJ) and def2-TZVP (def2-SVP on C and H past 12 atoms), with core potentials beyond Kr, and with diffuse s and p functions for an anion. Differences of its forces gave the harmonic vibrations. Hirshfeld's charges and spins rest on spherical, spin-restricted Hartree–Fock atoms in their ground configurations, with fractional fillings.", "search": "A neutral's shapes, conformers and spins were searched with the learned potential OrbMol-v2, and then with DFT. Each ion was relaxed in its likely spins, first in def2-SVP, from the neutral's structure, from forms that the potential proposed and, with up to 8 atoms, from stretched and bent ones. It's the lowest form that any start reached, even if its bonds changed. Other isomers weren't searched for, and may lie lower.", "energies": "Differences of single points on those structures, with all electrons and scalar relativity (X2C), in x2c-TZVPPall with diffuse s, p and d functions (on H, x2c-TZVPall with a diffuse s). Each electronic state is the lowest found in ωB97X-D3(BJ), and the other methods start from it. Open shells are unrestricted, and so is a singlet where that was found to lower it. The main method is ωB97M-V, whose VV10 term is added after convergence, and B2GP-PLYP is a double hybrid. Each species has the spin that is lowest in ωB97M-V, unless all three other functionals put another lower. PBE0, and r²SCAN more so, tend to spread a hole or an extra electron too widely, which makes such ions too stable. An anion counts only if it holds its electron, in ωB97M-V and at its own structure, since the energy of one that doesn't depends on the basis.", "CCSD(T)": "On BHandHLYP's determinant of the same state, in x2c-QZVPPall with diffuse s to f functions (on H, x2c-TZVPPall with diffuse s and p). The empty orbitals are cut to the natural ones with fillings over about 10⁻⁴, and MP2 adds the rest. The valence is correlated, with the outer core of groups 1 to 12 and the filled d shell of groups 13 and 14. It isn't extrapolated to a complete basis.", "shared_terms": "Every method's value includes the same spin–orbit shift, from two-component X2C with Boettger's screening, in a split-valence basis, with 30% exact and 70% non-collinear Slater exchange, whose spin part is scaled where a transition metal's spin would otherwise change. In tests that scaling itself lowered a state by up to 0.14 eV (2% of an ionisation energy), and which states had it isn't recorded. The shift can also miss much of a degenerate level's lowering, which matters most in small radicals of heavy metals. Adiabatic values and thresholds are for 0 K, with the same unscaled zero-point energies. Vertical ones have none. An affinity is positive where the anion lies below the neutral."}, "checks_against_measurements": ["On 24 measured vertical ionisation energies of transition metals' compounds (d⁰ and d¹⁰ halides and oxides, metallocenes and two carbonyls), ωB97M-V is off by a mean of 0.22 eV (2.3%), which passes the limit of 5% that was set beforehand, as do its trends. It had no case like this one, so this counts as unchecked.", "On 23 measured adiabatic ionisation energies of transition metals' compounds (small oxides, carbonyls, Cp compounds and three monofluorides), ωB97M-V is off by a mean of 0.22 eV (2.9%), which passes the limit of 5% that was set beforehand, as do its trends. It had no case like this one, so this counts as unchecked.", "On 36 measured adiabatic electron affinities of transition metals' compounds (mostly oxides and carbonyls, with only two halides), ωB97M-V is off by a mean of 0.20 eV (9.8%), which passes the limit of 12% that was set beforehand, as do its trends. It had no case like this one, so this counts as unchecked.", "On 14 measured vertical detachment energies (two thirds of them of metal halides' closed-shell anions), ωB97M-V is off by a mean of 0.13 eV (2.7%), but that is too few to judge. It gave no value for 1 more. Its mean signed error is -2.0%, and its largest is 0.22 eV. Its differences between related molecules are 17% off, and 5 of the 5 that are clearly not zero have the right sign. The other methods' mean errors are PBE0-D3(BJ) 11.1% on 14, r²SCAN-D4 15.0% on 14, B2GP-PLYP-D3(BJ) 5.4% on 14, CCSD(T) 1.2% on 14.", "On 16 measured thresholds of dissociative ionisation (of halomethanes, three hydrides and three carbonyls), ωB97M-V is off by a mean of 0.25 eV (2.1%), which passes the limit of 3% that was set beforehand, as do its trends. It had no case like this one, so this counts as unchecked.", "Vertical affinities and the other thresholds have no check of their own."], "check_of_the_search": "120 of these molecules, of up to 25 atoms, were drawn at random and calculated again from other starts, with twice the search. Of 63 main-group ones, 59 kept their ionisation energies and adiabatic affinity within 0.05 eV (about 0.5% of an ionisation energy), and in 1 a value changed by over 0.2 eV or only one search found the ion. Of 57 with a transition metal, 54 kept their ionisation energies and adiabatic affinity within 0.05 eV (about 0.5% of an ionisation energy), and in none a value changed by over 0.2 eV or only one search found the ion.", "check_in_a_second_code": "Psi4 1.11 repeated ωB97M-V's single points for 56 small molecules drawn at random, from its own first guess and with no search for the electronic state. Of 99 adiabatic ionisation energies and affinities, 88 agree within 0.02 eV (about 0.2% of an ionisation energy, or 1% of an affinity), and 9 differ by over 0.1 eV. In 8 of those Psi4's total energies are the higher, as they would be if it stopped in a higher state. The median difference is 0.3 meV. ", "ionisation": {"vertical_ionisation_energy": {"eV": {"ωB97M-V": 8.55, "PBE0-D3(BJ)": 8.49, "r²SCAN-D4": 8.38, "B2GP-PLYP-D3(BJ)": 8.37, "CCSD(T)": 8.41}, "agreement": "They agree on its sign, and span 0.18 eV (2% of ωB97M-V's).", "of_which_eV": {"spin–orbit": 0.01}}, "adiabatic_ionisation_energy": {"eV": {"ωB97M-V": 8.24, "PBE0-D3(BJ)": 8.18, "r²SCAN-D4": 8.11, "B2GP-PLYP-D3(BJ)": 8.08, "CCSD(T)": 8.14}, "agreement": "They agree on its sign, and span 0.16 eV (2% of ωB97M-V's).", "of_which_eV": {"zero-point": 0.03, "spin–orbit": 0.0}}, "the_ion's_relaxation_from_the_neutral's_structure_in_ωB97M-V_eV": -0.33, "the_orbital_that_is_emptied_in_ωB97M-V": {"percent_on": {"W 5d": 74, "Cl 3p": 23}, "rms_radius_Å": 1.6, "without_that_electron_it_is_a": "doublet"}}, "attachment": {"vertical_electron_affinity": {"eV": {"ωB97M-V": 1.4, "PBE0-D3(BJ)": 1.39, "r²SCAN-D4": 1.34, "B2GP-PLYP-D3(BJ)": 1.32, "CCSD(T)": 1.42}, "agreement": "They agree on its sign, and span 0.10 eV (7% of ωB97M-V's).", "of_which_eV": {"spin–orbit": 0.01}}, "adiabatic_electron_affinity": {"eV": {"ωB97M-V": 1.82, "PBE0-D3(BJ)": 1.75, "r²SCAN-D4": 1.67, "B2GP-PLYP-D3(BJ)": 1.7, "CCSD(T)": 1.83}, "agreement": "They agree on its sign, and span 0.16 eV (9% of ωB97M-V's).", "of_which_eV": {"zero-point": 0.08, "spin–orbit": -0.02}}, "anion's_vertical_detachment_energy": {"eV": {"ωB97M-V": 2.24, "PBE0-D3(BJ)": 2.2, "r²SCAN-D4": 2.11, "B2GP-PLYP-D3(BJ)": 2.13, "CCSD(T)": 2.21}, "agreement": "They agree on its sign, and span 0.13 eV (6% of ωB97M-V's).", "of_which_eV": {"spin–orbit": -0.03}}, "the_ion's_relaxation_from_the_neutral's_structure_in_ωB97M-V_eV": -0.36, "the_extra_electron's_orbital_in_the_relaxed_anion_in_ωB97M-V": {"percent_on": {"W 5d": 77, "Cl 3p": 18}, "rms_radius_Å": 1.6, "without_that_electron_it_is_a": "triplet"}}, "breaking": {"a_threshold_is": "The least energy that an electron has to bring, for two parts at rest in their lowest forms. An ion can appear later than that, since no barrier or rate of breaking is calculated, and attachment happens only at the molecule's resonances, which aren't calculated either. A negative threshold means that the step gives out energy. To break a bond into neutrals or an ion pair, an electron usually has to excite the molecule first, which can take several eV more than the energy given. Only the breaks that are listed were calculated, and another, such as one within a ligand or the loss of H2 or HX, may need less.", "breaks": [{"parts": [{"species": "WHCl2", "name": "dichlorohydridotungsten", "spins": {"WHCl2": "quartet", "WHCl2⁺": "triplet", "WHCl2⁻": "quintet"}, "in_ωB97M-V_eV": {"adiabatic ionisation energy": 8.17, "adiabatic electron affinity": 1.79}}, {"species": "H", "name": "hydrogen atom", "spins": {"H": "doublet", "H⁺": "singlet", "H⁻": "singlet"}, "in_ωB97M-V_eV": {"adiabatic ionisation energy": 13.45, "adiabatic electron affinity": 0.76}}], "thresholds": [{"bond dissociation energy at 0 K": "WH2Cl2 → WHCl2 + H", "eV": {"ωB97M-V": 2.92, "PBE0-D3(BJ)": 2.81, "r²SCAN-D4": 2.97, "B2GP-PLYP-D3(BJ)": 2.88, "CCSD(T)": 2.87}, "agreement": "They agree on its sign, and span 0.16 eV (5% of ωB97M-V's).", "of_which_eV": {"zero-point": -0.19, "spin–orbit": 0.01}}, {"dissociative ionisation": "e⁻ + WH2Cl2 → WHCl2⁺ + H + 2 e⁻", "eV": {"ωB97M-V": 11.09, "PBE0-D3(BJ)": 10.94, "r²SCAN-D4": 10.97, "B2GP-PLYP-D3(BJ)": 10.91, "CCSD(T)": 10.97}, "agreement": "They agree on its sign, and span 0.18 eV (2% of ωB97M-V's).", "of_which_eV": {"zero-point": -0.18, "spin–orbit": -0.02}, "dissociation_energy_of_WH2Cl2⁺_into_these_in_ωB97M-V_eV": 2.85}, {"dissociative ionisation": "e⁻ + WH2Cl2 → WHCl2 + H⁺ + 2 e⁻", "eV": {"ωB97M-V": 16.37, "PBE0-D3(BJ)": 16.45, "r²SCAN-D4": 16.57, "B2GP-PLYP-D3(BJ)": 16.46, "CCSD(T)": 16.47}, "agreement": "They agree on its sign, and span 0.20 eV (1% of ωB97M-V's).", "of_which_eV": {"zero-point": -0.19, "spin–orbit": 0.01}, "dissociation_energy_of_WH2Cl2⁺_into_these_in_ωB97M-V_eV": 8.13}, {"dissociative attachment": "e⁻ + WH2Cl2 → WHCl2⁻ + H", "eV": {"ωB97M-V": 1.13, "PBE0-D3(BJ)": 1.04, "r²SCAN-D4": 1.22, "B2GP-PLYP-D3(BJ)": 1.17, "CCSD(T)": 1.05}, "agreement": "They agree on its sign, and span 0.18 eV (16% of ωB97M-V's).", "of_which_eV": {"zero-point": -0.23, "spin–orbit": 0.04}, "dissociation_energy_of_WH2Cl2⁻_into_these_in_ωB97M-V_eV": 2.95}, {"dissociative attachment": "e⁻ + WH2Cl2 → WHCl2 + H⁻", "eV": {"ωB97M-V": 2.16, "PBE0-D3(BJ)": 2.23, "r²SCAN-D4": 2.29, "B2GP-PLYP-D3(BJ)": 2.37, "CCSD(T)": 2.14}, "agreement": "They agree on its sign, and span 0.23 eV (11% of ωB97M-V's).", "of_which_eV": {"zero-point": -0.19, "spin–orbit": 0.01}, "dissociation_energy_of_WH2Cl2⁻_into_these_in_ωB97M-V_eV": 3.97}, {"ion pair": "e⁻ + WH2Cl2 → WHCl2⁺ + H⁻ + e⁻", "eV": {"ωB97M-V": 10.33, "PBE0-D3(BJ)": 10.35, "r²SCAN-D4": 10.29, "B2GP-PLYP-D3(BJ)": 10.4, "CCSD(T)": 10.25}, "agreement": "They agree on its sign, and span 0.15 eV (1% of ωB97M-V's).", "of_which_eV": {"zero-point": -0.18, "spin–orbit": -0.02}}]}, {"parts": [{"species": "WH2Cl", "name": "chlorodihydridotungsten", "spins": {"WH2Cl": "quartet", "WH2Cl⁺": "triplet", "WH2Cl⁻": "quintet"}, "in_ωB97M-V_eV": {"adiabatic ionisation energy": 8.43, "adiabatic electron affinity": 1.52}}, {"species": "Cl", "name": "chlorine atom", "spins": {"Cl": "doublet", "Cl⁺": "triplet", "Cl⁻": "singlet"}, "in_ωB97M-V_eV": {"adiabatic ionisation energy": 12.99, "adiabatic electron affinity": 3.59}}], "thresholds": [{"bond dissociation energy at 0 K": "WH2Cl2 → WH2Cl + Cl", "eV": {"ωB97M-V": 4.46, "PBE0-D3(BJ)": 4.44, "r²SCAN-D4": 4.56, "B2GP-PLYP-D3(BJ)": 4.52, "CCSD(T)": 4.41}, "agreement": "They agree on its sign, and span 0.15 eV (3% of ωB97M-V's).", "of_which_eV": {"zero-point": -0.06, "spin–orbit": -0.03}}, {"dissociative ionisation": "e⁻ + WH2Cl2 → WH2Cl⁺ + Cl + 2 e⁻", "eV": {"ωB97M-V": 12.89, "PBE0-D3(BJ)": 12.87, "r²SCAN-D4": 12.98, "B2GP-PLYP-D3(BJ)": 12.89, "CCSD(T)": 12.83}, "agreement": "They agree on its sign, and span 0.15 eV (1% of ωB97M-V's).", "of_which_eV": {"zero-point": -0.04, "spin–orbit": -0.09}, "dissociation_energy_of_WH2Cl2⁺_into_these_in_ωB97M-V_eV": 4.65}, {"dissociative ionisation": "e⁻ + WH2Cl2 → WH2Cl + Cl⁺ + 2 e⁻", "eV": {"ωB97M-V": 17.45, "PBE0-D3(BJ)": 17.41, "r²SCAN-D4": 17.59, "B2GP-PLYP-D3(BJ)": 17.41, "CCSD(T)": 17.31}, "agreement": "They agree on its sign, and span 0.28 eV (2% of ωB97M-V's).", "of_which_eV": {"zero-point": -0.06, "spin–orbit": -0.01}, "dissociation_energy_of_WH2Cl2⁺_into_these_in_ωB97M-V_eV": 9.21}, {"dissociative attachment": "e⁻ + WH2Cl2 → WH2Cl⁻ + Cl", "eV": {"ωB97M-V": 2.94, "PBE0-D3(BJ)": 2.89, "r²SCAN-D4": 3.06, "B2GP-PLYP-D3(BJ)": 3.05, "CCSD(T)": 2.8}, "agreement": "They agree on its sign, and span 0.26 eV (9% of ωB97M-V's).", "of_which_eV": {"zero-point": -0.12, "spin–orbit": 0.01}, "dissociation_energy_of_WH2Cl2⁻_into_these_in_ωB97M-V_eV": 4.76}, {"dissociative attachment": "e⁻ + WH2Cl2 → WH2Cl + Cl⁻", "eV": {"ωB97M-V": 0.88, "PBE0-D3(BJ)": 0.92, "r²SCAN-D4": 0.99, "B2GP-PLYP-D3(BJ)": 1.01, "CCSD(T)": 0.88}, "agreement": "They agree on its sign, and span 0.13 eV (15% of ωB97M-V's).", "of_which_eV": {"zero-point": -0.06, "spin–orbit": 0.01}, "dissociation_energy_of_WH2Cl2⁻_into_these_in_ωB97M-V_eV": 2.69}, {"ion pair": "e⁻ + WH2Cl2 → WH2Cl⁺ + Cl⁻ + e⁻", "eV": {"ωB97M-V": 9.31, "PBE0-D3(BJ)": 9.35, "r²SCAN-D4": 9.41, "B2GP-PLYP-D3(BJ)": 9.38, "CCSD(T)": 9.31}, "agreement": "They agree on its sign, and span 0.10 eV (1% of ωB97M-V's).", "of_which_eV": {"zero-point": -0.04, "spin–orbit": -0.05}}]}], "notes": ["In ωB97M-V the lowest dissociative ionisation here is e⁻ + WH2Cl2 → WHCl2⁺ + H + 2 e⁻, at 11.09 eV. It's the lowest in the other methods too.", "In ωB97M-V the lowest dissociative attachment here is e⁻ + WH2Cl2 → WH2Cl + Cl⁻, at 0.88 eV. It's the lowest in the other methods too."]}, "structures": [{"species": "WH2Cl2", "spin": "triplet", "⟨S²⟩_in_ωB97M-V": 2.01, "spins_relaxed": ["singlet", "triplet"], "electronic_energies_of_other_low_spins_over_this_one_eV": {"singlet": {"ωB97M-V": 0.27, "PBE0-D3(BJ)": 0.3, "r²SCAN-D4": 0.3, "B2GP-PLYP-D3(BJ)": 0.28, "note": "This is a mixture of spins (⟨S²⟩ is 0.89 in ωB97M-V), so the pure singlet's gap may differ much. It's probably about twice as large."}}, "starts_relaxed": {"by the learned potential": 34, "by DFT": 10}, "in_ωB97X-D3(BJ)": {"parts": [{"part": "W", "count": 1, "Hirshfeld_charge_e": 0.44, "Hirshfeld_spin": 1.72}, {"part": "H", "count": 2, "distances_Å": {"W–H": 1.692}, "Hirshfeld_charge_e": -0.09, "Hirshfeld_spin": 0.03}, {"part": "Cl", "count": 2, "distances_Å": {"W–Cl": 2.244}, "Hirshfeld_charge_e": -0.13, "Hirshfeld_spin": 0.11}], "angles_degrees": {"Cl–W–Cl": [121], "Cl–W–H": [108, 109], "H–W–H": [99]}, "zero_point_energy_eV": 0.418, "harmonic_wavenumbers_cm⁻¹": "91 223 402 415 436 489 554 2046 2082", "atoms_Å": "W 0.000 0.000 0.000; H 0.904 -1.429 0.052; H 1.178 1.092 0.530; Cl -1.611 -0.118 1.558; Cl -0.482 0.461 -2.143"}}, {"species": "WH2Cl2⁺", "spin": "doublet", "⟨S²⟩_in_ωB97M-V": 0.75, "spins_relaxed": ["doublet", "quartet"], "starts_relaxed": {"by the learned potential": 44, "by DFT": 11}, "in_ωB97X-D3(BJ)": {"parts": [{"part": "W", "count": 1, "Hirshfeld_charge_e": 0.74, "Hirshfeld_spin": 0.94}, {"part": "H", "count": 2, "distances_Å": {"W–H": 1.671}, "Hirshfeld_charge_e": 0.0, "Hirshfeld_spin": 0.02}, {"part": "Cl", "count": 2, "distances_Å": {"W–Cl": 2.156}, "Hirshfeld_charge_e": 0.13, "Hirshfeld_spin": 0.01}], "angles_degrees": {"Cl–W–Cl": [135], "Cl–W–H": [104, 105], "H–W–H": [98]}, "zero_point_energy_eV": 0.445, "harmonic_wavenumbers_cm⁻¹": "97 175 333 474 490 607 683 2150 2168", "atoms_Å": "W 0.000 0.000 0.000; H 0.715 -0.491 -1.428; H 0.294 -1.374 0.904; Cl 1.352 1.471 0.809; Cl -2.116 -0.059 -0.408"}}, {"species": "WH2Cl2⁻", "spin": "quartet", "⟨S²⟩_in_ωB97M-V": 3.77, "spins_relaxed": ["doublet", "quartet"], "electronic_energies_of_other_low_spins_over_this_one_eV": {"doublet": {"ωB97M-V": 0.41, "PBE0-D3(BJ)": 0.44, "r²SCAN-D4": 0.37, "B2GP-PLYP-D3(BJ)": 0.4, "note": "This is a mixture of spins (⟨S²⟩ is 1.35 in ωB97M-V), so the pure doublet's gap may differ much."}}, "starts_relaxed": {"by the learned potential": 44, "by DFT": 20}, "in_ωB97X-D3(BJ)": {"parts": [{"part": "W", "count": 1, "Hirshfeld_charge_e": 0.1, "Hirshfeld_spin": 2.61}, {"part": "H", "count": 2, "distances_Å": {"W–H": 1.719}, "Hirshfeld_charge_e": -0.16, "Hirshfeld_spin": 0.04}, {"part": "Cl", "count": 2, "distances_Å": {"W–Cl": 2.395}, "Hirshfeld_charge_e": -0.39, "Hirshfeld_spin": 0.15}], "angles_degrees": {"Cl–W–Cl": [144], "Cl–W–H": [100, 101], "H–W–H": [105]}, "zero_point_energy_eV": 0.336, "harmonic_wavenumbers_cm⁻¹": "29i 67 183 229 306 309 494 1902 1936", "atoms_Å": "W 0.000 0.000 0.000; H 0.839 -1.501 0.006; H 1.148 1.157 0.543; Cl -1.349 -0.258 1.961; Cl -0.040 0.499 -2.341"}}], "run_times": ["search over shapes, conformers and spins, with the learned potential OrbMol-v2, 3 runs (4 to 5 atoms): 14 to 15 s each on 4 vCPUs (AMD EPYC, Intel Xeon).", "ωB97X-D3(BJ) relaxations of a neutral species, with its vibrations, and its single points in four functionals and with spin–orbit coupling, and its ions at that structure, its Hartree–Fock orbitals and its dipole in small fields, in PySCF, 5 runs (1 to 5 atoms): 6 to 1,008 s each on 4 vCPUs (AMD EPYC).", "CCSD(T) in a quadruple-zeta basis, in PySCF, 15 runs (4 to 5 atoms): 152 to 613 s each on 8 vCPUs (AMD EPYC, Intel Xeon).", "search over the ions' shapes, conformers and spins, with the learned potential OrbMol-v2, 3 runs (4 to 5 atoms): 18 to 39 s each on 4 vCPUs (AMD EPYC).", "ωB97X-D3(BJ) relaxations of a cation, with its vibrations, and its single points in four functionals and with spin–orbit coupling, in PySCF, 5 runs (1 to 5 atoms): 4 to 508 s each on 4 vCPUs (AMD EPYC, Intel Xeon).", "ωB97X-D3(BJ) relaxations of an anion, with its vibrations, and its single points in four functionals and with spin–orbit coupling, in PySCF, 5 runs (1 to 5 atoms): 4 to 1,028 s each on 4 vCPUs (AMD EPYC).", "CCSD(T) in a quadruple-zeta basis, in PySCF, 6 runs (1 atoms): 4 to 10 s each on 4 vCPUs (AMD EPYC)."]}